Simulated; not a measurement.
{"formula": "RbBaScSi3O9", "space_group": "P2_1/c", "property": "point defect", "of": {"defect": "Al on Si's site", "site": ["Si", "4e", 0.2503, 0.7465, 0.816]}, "method": {"name": "r²SCAN supercell at one k-point, searched from several starting structures in PBEsol, relaxed in VASP, given its energies by single points in our DFT code, corrected for its size, and set against HSE06's band edges", "program": "VASP 6.6.1 for the supercells' structures, with our DFT code for their energies, our DFT code for the band edges and the permittivity, and pydefect 0.10.1 for the correction", "known_error": "Twenty-four acceptors' levels were 0.26 eV from measured ones on average, and mostly too deep, and localised holes were up to 0.8 eV too deep; formation energies were 0.5 eV off for Schottky and Frenkel pairs, nearly all in halides, and a like calculation of neutral oxygen vacancies was 0.8 eV off. All those tests but the oxygen vacancies' had VASP's energies for the supercells, and not our DFT code's. The cells weren't relaxed again in our DFT code, which would usually change the energies only slightly. A capture's relaxation and emission peak are more sensitive to that."}, "notes": ["Charges from +1 to −1 were calculated, in a supercell of 120 atoms whose images lie 12.4 Å apart. There, at one mean-value k-point, away from Γ, VASP relaxed twelve defect structures with PBEsol, and then, with r²SCAN, the best at each charge that the defect held. A relaxation stops, often at its first step in the second functional, once it is predicted to gain under 4 meV more in the first or 8 meV in the second, and that gain is counted. One that runs out of steps may have up to 50 meV left. The size correction (after Kumagai and Oba) uses a static permittivity of 8.5 to 10.1 by axis. Of three sites it is on the one that is lowest at a charge of −1, by 0.03 and 0.09 eV in PBEsol. Its other charges were started only there, and on another site its levels may differ.", "The remaining notes are on the crystal's structure and ground state.", "The gap in r²SCAN is typically 20 to 30% too narrow, by our tests."], "caution": "Some of these results are doubtful; see the notes after them.", "values": {"host_band_gap_eV": 6.5, "stable_charges": [0, -1], "further_charges_may_be_stable": true, "transition_levels": [{"charges": "0/-1", "above_valence_band_eV": 1.85, "below_conduction_band_eV": 4.65, "kind": "hole localised at the defect"}], "formation_energy_with_fermi_level_at_valence_band_top_eV": {"0": 2.0, "-1": 3.85}, "formation_energy_with_fermi_level_in_mid_gap_eV": 0.6, "growth_for_these_energies": {"favours_the_defect": "most", "chemical_potentials_from_elements_at_0_K_eV": {"Al": -6.94, "Si": -7.09}, "in_equilibrium_with": ["O₂ gas at 1000 K and 1 bar", "solid BaSc₂Si₃O₁₀ from the Materials Project", "solid RbBaScSi₂O₇ from our own calculations", "solid BaSiO₃ from the Materials Project", "solid RbAlSiO₄ from the Materials Project"]}, "unpaired_electrons": {"0": 1, "-1": 0}, "capture_of_a_carrier": {"charge_before": 0, "captures": "electron", "zero_phonon_line_eV": 4.65, "relaxation_energy_eV": 1.76, "mean_phonon_energy_meV": 59, "huang_rhys_factor": null, "classical_barrier_to_nonradiative_capture_eV": 1.18, "emission_peak_if_radiative_eV": 2.89, "emission_width_at_300_K_eV": 0.84}}, "structure": {"cell": {"a": 6.97, "b": 10.226, "c": 13.758, "beta": 120.36}, "sites": [["Rb", "4e", 0.1648, 0.0537, 0.4207], ["Ba", "4e", 0.1711, 0.0588, 0.9122], ["Sc", "4e", 0.4777, 0.5039, 0.7343], ["Si", "4e", 0.1155, 0.2482, 0.6229], ["Si", "4e", 0.2503, 0.7465, 0.816], ["Si", "4e", 0.3698, 0.7357, 0.058], ["O", "4e", 0.0092, 0.2478, 0.2067], ["O", "4e", 0.0998, 0.7149, 0.0048], ["O", "4e", 0.1939, 0.1072, 0.1107], ["O", "4e", 0.2408, 0.6297, 0.7364], ["O", "4e", 0.2793, 0.1275, 0.6536], ["O", "4e", 0.3014, 0.6069, 0.295], ["O", "4e", 0.4097, 0.706, 0.9498], ["O", "4e", 0.44, 0.6132, 0.5899], ["O", "4e", 0.4945, 0.1252, 0.352]], "relaxed_in": "r²SCAN", "starting_structure": "a measured one from the Crystallography Open Database"}, "ground_state": {"method": "r²SCAN", "program": "our DFT code", "energy_above_hull_meV_per_atom": 0, "magnetic_order": "none"}, "notes_on_the_results": {"notes": ["Aligned by the mean electrostatic potential, HSE06's valence-band top lies 0.80 eV below r²SCAN's, and its conduction-band bottom 0.24 eV above r²SCAN's, whose gap is 5.46 eV with the supercell's settings. Unless it is said below, a deep level stays put while those edges move, so its depth changes by that edge's shift.", "The formation energies and levels are from single points in our DFT code with r²SCAN, at the same k-point, on the structures that VASP relaxed: the perfect cell's and the defect's at charges of +1, 0 and −1, and also as the trapped hole distorts it. The elements' energies are our DFT code's too, as the chemical potentials are. The structures, the spins, the orbitals that decide which states count and the relaxation that follows a capture are VASP's. So are r²SCAN's own gap and band edges above, and the energy by which the perfect crystal traps a carrier, which therefore compares only roughly with the energies here.", "At the level (0/−1) the hole is localised on a single O (one with 1 Al, 1 Ba, 1 Rb and 1 Sc neighbours). Its energy is taken from the orbital that it empties, in the distorted cell with that orbital filled, since r²SCAN would spread it out, and moves with the valence-band top from r²SCAN to HSE06. It isn't known whether the defect can turn positive, since no starting structure put a second hole into the first one's distortion.", "At a charge of −1, it has 4 O at 1.71 to 1.79 Å, where Si had 4 O at 1.60 to 1.67 Å. At a charge of 0 the defect has the localised hole. 71% of its orbital is on one O, with 18% on another O nearby. The first O's bond to Al, of 1.72 Å, lengthens by 0.05 Å, its bond to Sc, of 2.01 Å, lengthens by 0.11 Å, its bond to Ba, of 2.66 Å, lengthens by 0.57 Å, and its bond to Rb, of 3.01 Å, lengthens by 0.07 Å. The O moves 0.48 Å relative to those neighbours.", "At a charge of 0 the defect can capture an electron from the conduction-band bottom, which frees 4.65 eV. The atoms then move, by 7.1 amu^½ Å in mass-weighted distance, and give 1.76 eV to phonons, so the emission peaks at 2.89 eV. Of that relaxation, 0.37 eV is the correction for the cell's size, mostly for the ions' polarisation beyond it. The motion and its forces are only those within the cell. By the forces that set off that motion, the phonons' mean energy is 59 meV, and so the Huang–Rhys factor is 30. That makes the band 0.76 eV wide at half its height in the cold, and 0.84 eV at 300 K. The two states' parabolas cross 1.2 eV up, which is the classical barrier to capture without light. Any error in HSE06's gap passes into these energies. Stiff modes rule the phonons' mean energy, and far softer ones the atoms' motion, so that Huang–Rhys factor can't be trusted. The electron is taken from its band's edge, though by this method it first traps itself in this crystal, by 0.37 eV, which would lower the zero-phonon line by as much. In our tests in GaN, this method's emission peaks were 0.15 to 0.9 eV too low.", "These further numbers aren't settled. A state at a charge of +1 isn't counted, since this method can't put a further, loosely held hole on the same footing as the trapped first one. If it is counted, then by r²SCAN's own states, at +1, 0 and −1, without the trapped one, (+1/0) lies 0.71 eV above the valence-band top.", "By this method a hole also traps itself in the perfect crystal, by 1.05 eV, so no more than the rest of its depth binds it to the defect.", "O₂ is taken as no richer than at 1000 K and 1 bar, and all else is at 0 K. With the Fermi level less than 2.65 eV below the conduction-band bottom its energy is below zero, so it would form until it had pushed the Fermi level back.", "Only the nearest neighbours are listed, so longer bonds may be left out. HSE06 often makes so wide a gap too narrow, by a few tenths of an eV or, in the widest, by over 2 eV, so levels may lie further from one edge or both than is given, and one just inside the true gap may be missed. The edges' error also passes into the formation energies of charged states, and of those with a shallow or localised carrier."]}, "run_times": {"this_property": ["Our DFT code, r²SCAN single point (60 atoms, 12 k-points): 15 s on 16 vCPUs (Intel Xeon).", "Our DFT code, HSE06 single point with band energies (60 atoms, 8 k-points, bands at 1 k-point): 5.2 min on 32 vCPUs (Intel Xeon).", "Our DFT code, r²SCAN single point with band energies (60 atoms, 36 k-points, bands at 4 k-points): 16 s on 16 vCPUs (AMD EPYC).", "Our DFT code, r²SCAN DFPT Γ-point phonons, permittivity and Born charges with their ground state (60 atoms, 12 k-points, further k-points of its own for the field's response): 4.9 min on 16 vCPUs (Intel Xeon).", "pydefect, finite-size charge corrections, 21 runs: 2 to 3 s each on 4 vCPUs (Intel Xeon), summing to 48 s.", "Our DFT code, r²SCAN single point, 5 runs (120 atoms, 1 k-point): from 1.9 min to 5.6 min (spin-polarised, charged cell) on 4 vCPUs (Intel Xeon), summing to 15 min.", "Our DFT code, r²SCAN single point with band energies (60 atoms, 36 k-points, bands at 12 k-points): 2.9 min on 4 vCPUs (Intel Xeon).", "Its runs, timed or not, include those on the perfect crystal, and any on an element, but not those behind its hull of competing phases."]}}